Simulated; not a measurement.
{"series": "on amorphous InGaZnO₄ with 6.9 OH per nm²: first MCl₄ binds at O–H and loses Cl as HCl; and in this step H₂O replaces the grafted group's Cl with OH, releasing HCl", "what_changes": "the central atom M", "about": "These values are gathered from the members' own records, and the series may have further members that aren't given here. A pair of members is compared in the methods that have both. The methods disagree on it if two put it in opposite orders, each by more than any stated margin, and it's otherwise too close to tell if one is within that margin. Signs are counted likewise. A percentage is null where the mean size is within the margin. Agreement between methods doesn't show that they're right.", "quantities": [{"quantity": "the barrier from the lowest earlier minimum on the surface to the saddle, in eV", "methods_and_checks": ["Plane-wave PAW DFT on slabs in the DFT code, with no zero-point terms. A learned potential proposed the structures, r²SCAN+rVV10 converged them, and any other method is a single point on those. This sort of step missed our check against measurements. Against 4 measured apparent activation energies, of silanes with silica's OH and of water with Al–CH₃, with zero-point terms added, r²SCAN+rVV10 was off by 0.27 eV on average (31% of their mean size), and too low in 2. On the same structures the error was 0.26 eV (30%) in HSE06-D3(BJ), 0.28 eV (33%) in rev-vdW-DF2, 0.48 eV (56%) in RPBE. Of 5 differences over 0.3 eV between those cases, r²SCAN+rVV10 had the right sign in 3, and was off by 0.45 eV (55%) on average. One reference was measured in supercritical CO₂, and one is our slope through two measured rates. No barrier of a metal precursor, or on a nitride, was checked. As a rough test of energies, one molecule's ligand exchanges in r²SCAN+rVV10 released this share of a whole cycle's measured heat, which includes the film's condensation: 72% for Al₂O₃. RPBE has no dispersion term, so can put a state that dispersion binds, as it does a large adsorbed molecule, far too high. The methods' agreement is therefore also counted without it."], "members": [{"member": "Hf", "note": "Its own record lists a doubt. It lies at whichever site of one amorphous patch its own search chose, so a difference from another member can be that of their sites. Its saddle is very loose, or another motion's.", "r²SCAN+rVV10": 1.32, "HSE06-D3(BJ)": 1.28, "rev-vdW-DF2": 1.2, "RPBE": 1.17, "ωB97M-V": 1.3}, {"member": "Si", "note": "Its value was withheld."}, {"member": "Ti", "note": "It lies at whichever site of one amorphous patch its own search chose, so a difference from another member can be that of their sites.", "r²SCAN+rVV10": 0.67, "HSE06-D3(BJ)": 0.61, "rev-vdW-DF2": 0.56, "RPBE": 0.54, "ωB97M-V": 0.69}, {"member": "Zr", "note": "Its own record lists a doubt. It lies at whichever site of one amorphous patch its own search chose, so a difference from another member can be that of their sites.", "r²SCAN+rVV10": 1.14, "HSE06-D3(BJ)": 1.22, "rev-vdW-DF2": 1.05, "RPBE": 0.95, "ωB97M-V": 1.04}], "agreement": {"margin": 0.03, "all methods but RPBE": {"on_each_member's_sign": {"agree": 3, "disagree": 0}, "on_each_pair's_order": {"agree": 3, "disagree": 0}}, "all methods": {"on_each_member's_sign": {"agree": 3, "disagree": 0}, "on_each_pair's_order": {"agree": 3, "disagree": 0}}, "HSE06-D3(BJ) against r²SCAN+rVV10": {"on_each_member's_sign": {"agree": 3, "disagree": 0}, "on_each_pair's_order": {"agree": 3, "disagree": 0}, "mean_difference": -0.00667, "mean_absolute_difference_as_percent_of_the_mean_size": 5.8, "mean_absolute_difference_in_changes_between_members_as_percent_of_their_mean_size": 21.5}, "rev-vdW-DF2 against r²SCAN+rVV10": {"on_each_member's_sign": {"agree": 3, "disagree": 0}, "on_each_pair's_order": {"agree": 3, "disagree": 0}, "mean_difference": -0.107, "mean_absolute_difference_as_percent_of_the_mean_size": 10.2, "mean_absolute_difference_in_changes_between_members_as_percent_of_their_mean_size": 4.6}, "ωB97M-V against r²SCAN+rVV10": {"on_each_member's_sign": {"agree": 3, "disagree": 0}, "on_each_pair's_order": {"agree": 3, "disagree": 0}, "mean_difference": -0.0333, "mean_absolute_difference_as_percent_of_the_mean_size": 4.5, "mean_absolute_difference_in_changes_between_members_as_percent_of_their_mean_size": 18.5}, "RPBE against r²SCAN+rVV10": {"on_each_member's_sign": {"agree": 3, "disagree": 0}, "on_each_pair's_order": {"agree": 3, "disagree": 0}, "mean_difference": -0.157, "mean_absolute_difference_as_percent_of_the_mean_size": 15.0, "mean_absolute_difference_in_changes_between_members_as_percent_of_their_mean_size": 9.2}}}, {"quantity": "the largest rise on the whole way from the reactants to the products, any desorption included, in eV", "methods_and_checks": ["Plane-wave PAW DFT on slabs in the DFT code, with no zero-point terms. A learned potential proposed the structures, r²SCAN+rVV10 converged them, and any other method is a single point on those. This sort of step missed our check against measurements. Against 4 measured apparent activation energies, of silanes with silica's OH and of water with Al–CH₃, with zero-point terms added, r²SCAN+rVV10 was off by 0.27 eV on average (31% of their mean size), and too low in 2. On the same structures the error was 0.26 eV (30%) in HSE06-D3(BJ), 0.28 eV (33%) in rev-vdW-DF2, 0.48 eV (56%) in RPBE. Of 5 differences over 0.3 eV between those cases, r²SCAN+rVV10 had the right sign in 3, and was off by 0.45 eV (55%) on average. One reference was measured in supercritical CO₂, and one is our slope through two measured rates. No barrier of a metal precursor, or on a nitride, was checked. As a rough test of energies, one molecule's ligand exchanges in r²SCAN+rVV10 released this share of a whole cycle's measured heat, which includes the film's condensation: 72% for Al₂O₃. RPBE has no dispersion term, so can put a state that dispersion binds, as it does a large adsorbed molecule, far too high. The methods' agreement is therefore also counted without it."], "members": [{"member": "Hf", "note": "Its own record lists a doubt. It lies at whichever site of one amorphous patch its own search chose, so a difference from another member can be that of their sites.", "r²SCAN+rVV10": 1.57, "HSE06-D3(BJ)": 1.54, "rev-vdW-DF2": 1.41, "RPBE": 1.17, "ωB97M-V": 1.54}, {"member": "Si", "note": "Its value was withheld."}, {"member": "Ti", "note": "It lies at whichever site of one amorphous patch its own search chose, so a difference from another member can be that of their sites.", "r²SCAN+rVV10": 0.89, "HSE06-D3(BJ)": 0.78, "rev-vdW-DF2": 0.74, "RPBE": 0.55, "ωB97M-V": 0.79}, {"member": "Zr", "note": "Its own record lists a doubt. It lies at whichever site of one amorphous patch its own search chose, so a difference from another member can be that of their sites.", "r²SCAN+rVV10": 1.42, "HSE06-D3(BJ)": 1.47, "rev-vdW-DF2": 1.27, "RPBE": 0.95, "ωB97M-V": 1.25}], "agreement": {"margin": 0.03, "all methods but RPBE": {"on_each_member's_sign": {"agree": 3, "disagree": 0}, "on_each_pair's_order": {"agree": 3, "disagree": 0}}, "all methods": {"on_each_member's_sign": {"agree": 3, "disagree": 0}, "on_each_pair's_order": {"agree": 3, "disagree": 0}}, "HSE06-D3(BJ) against r²SCAN+rVV10": {"on_each_member's_sign": {"agree": 3, "disagree": 0}, "on_each_pair's_order": {"agree": 3, "disagree": 0}, "mean_difference": -0.03, "mean_absolute_difference_as_percent_of_the_mean_size": 4.9, "mean_absolute_difference_in_changes_between_members_as_percent_of_their_mean_size": 23.5}, "rev-vdW-DF2 against r²SCAN+rVV10": {"on_each_member's_sign": {"agree": 3, "disagree": 0}, "on_each_pair's_order": {"agree": 3, "disagree": 0}, "mean_difference": -0.153, "mean_absolute_difference_as_percent_of_the_mean_size": 11.9, "mean_absolute_difference_in_changes_between_members_as_percent_of_their_mean_size": 1.5}, "ωB97M-V against r²SCAN+rVV10": {"on_each_member's_sign": {"agree": 3, "disagree": 0}, "on_each_pair's_order": {"agree": 3, "disagree": 0}, "mean_difference": -0.1, "mean_absolute_difference_as_percent_of_the_mean_size": 7.7, "mean_absolute_difference_in_changes_between_members_as_percent_of_their_mean_size": 20.6}, "RPBE against r²SCAN+rVV10": {"on_each_member's_sign": {"agree": 3, "disagree": 0}, "on_each_pair's_order": {"agree": 3, "disagree": 0}, "mean_difference": -0.403, "mean_absolute_difference_as_percent_of_the_mean_size": 31.2, "mean_absolute_difference_in_changes_between_members_as_percent_of_their_mean_size": 19.1}}}, {"quantity": "the saddle's energy from the gas, in eV", "methods_and_checks": ["Plane-wave PAW DFT on slabs in the DFT code, with no zero-point terms. A learned potential proposed the structures, r²SCAN+rVV10 converged them, and any other method is a single point on those. This sort of step missed our check against measurements. Against 4 measured apparent activation energies, of silanes with silica's OH and of water with Al–CH₃, with zero-point terms added, r²SCAN+rVV10 was off by 0.27 eV on average (31% of their mean size), and too low in 2. On the same structures the error was 0.26 eV (30%) in HSE06-D3(BJ), 0.28 eV (33%) in rev-vdW-DF2, 0.48 eV (56%) in RPBE. Of 5 differences over 0.3 eV between those cases, r²SCAN+rVV10 had the right sign in 3, and was off by 0.45 eV (55%) on average. One reference was measured in supercritical CO₂, and one is our slope through two measured rates. No barrier of a metal precursor, or on a nitride, was checked. As a rough test of energies, one molecule's ligand exchanges in r²SCAN+rVV10 released this share of a whole cycle's measured heat, which includes the film's condensation: 72% for Al₂O₃. RPBE has no dispersion term, so can put a state that dispersion binds, as it does a large adsorbed molecule, far too high. The methods' agreement is therefore also counted without it."], "members": [{"member": "Hf", "note": "Its own record lists a doubt. It lies at whichever site of one amorphous patch its own search chose, so a difference from another member can be that of their sites. Its saddle is very loose, or another motion's.", "r²SCAN+rVV10": 0.08, "HSE06-D3(BJ)": 0.2, "rev-vdW-DF2": 0.12, "RPBE": 0.57, "ωB97M-V": -0.07}, {"member": "Si", "note": "Its value was withheld."}, {"member": "Ti", "note": "It lies at whichever site of one amorphous patch its own search chose, so a difference from another member can be that of their sites.", "r²SCAN+rVV10": -0.22, "HSE06-D3(BJ)": -0.09, "rev-vdW-DF2": -0.14, "RPBE": 0.55, "ωB97M-V": -0.12}, {"member": "Zr", "note": "Its own record lists a doubt. It lies at whichever site of one amorphous patch its own search chose, so a difference from another member can be that of their sites.", "r²SCAN+rVV10": 0.22, "HSE06-D3(BJ)": 0.29, "rev-vdW-DF2": 0.16, "RPBE": 0.34, "ωB97M-V": 0.2}], "agreement": {"margin": 0.03, "all methods but RPBE": {"on_each_member's_sign": {"agree": 2, "disagree": 1}, "on_each_pair's_order": {"agree": 3, "disagree": 0}}, "all methods": {"on_each_member's_sign": {"agree": 1, "disagree": 2}, "on_each_pair's_order": {"agree": 0, "disagree": 2, "too_close_to_tell": 1}}, "HSE06-D3(BJ) against r²SCAN+rVV10": {"on_each_member's_sign": {"agree": 3, "disagree": 0}, "on_each_pair's_order": {"agree": 3, "disagree": 0}, "mean_difference": 0.107, "mean_absolute_difference_as_percent_of_the_mean_size": 61.5, "mean_absolute_difference_in_changes_between_members_as_percent_of_their_mean_size": 13.6}, "rev-vdW-DF2 against r²SCAN+rVV10": {"on_each_member's_sign": {"agree": 3, "disagree": 0}, "on_each_pair's_order": {"agree": 3, "disagree": 0}, "mean_difference": 0.02, "mean_absolute_difference_as_percent_of_the_mean_size": 34.6, "mean_absolute_difference_in_changes_between_members_as_percent_of_their_mean_size": 31.8}, "ωB97M-V against r²SCAN+rVV10": {"on_each_member's_sign": {"agree": 2, "disagree": 1}, "on_each_pair's_order": {"agree": 3, "disagree": 0}, "mean_difference": -0.0233, "mean_absolute_difference_as_percent_of_the_mean_size": 51.9, "mean_absolute_difference_in_changes_between_members_as_percent_of_their_mean_size": 56.8}, "RPBE against r²SCAN+rVV10": {"on_each_member's_sign": {"agree": 2, "disagree": 1}, "on_each_pair's_order": {"agree": 0, "disagree": 2, "too_close_to_tell": 1}, "mean_difference": 0.46, "mean_absolute_difference_as_percent_of_the_mean_size": 265.4, "mean_absolute_difference_in_changes_between_members_as_percent_of_their_mean_size": 147.7}}}, {"quantity": "the adsorption energy, in eV", "methods_and_checks": ["Plane-wave PAW DFT on slabs in the DFT code, with no zero-point terms. A learned potential proposed the structures, r²SCAN+rVV10 converged them, and any other method is a single point on those. This sort of step missed our check against measurements. Against 4 measured apparent activation energies, of silanes with silica's OH and of water with Al–CH₃, with zero-point terms added, r²SCAN+rVV10 was off by 0.27 eV on average (31% of their mean size), and too low in 2. On the same structures the error was 0.26 eV (30%) in HSE06-D3(BJ), 0.28 eV (33%) in rev-vdW-DF2, 0.48 eV (56%) in RPBE. Of 5 differences over 0.3 eV between those cases, r²SCAN+rVV10 had the right sign in 3, and was off by 0.45 eV (55%) on average. One reference was measured in supercritical CO₂, and one is our slope through two measured rates. No barrier of a metal precursor, or on a nitride, was checked. As a rough test of energies, one molecule's ligand exchanges in r²SCAN+rVV10 released this share of a whole cycle's measured heat, which includes the film's condensation: 72% for Al₂O₃. RPBE has no dispersion term, so can put a state that dispersion binds, as it does a large adsorbed molecule, far too high. The methods' agreement is therefore also counted without it."], "members": [{"member": "Hf", "note": "Its own record lists a doubt. In its adsorbed state a bond of the surface's own has already changed. It lies at whichever site of one amorphous patch its own search chose, so a difference from another member can be that of their sites.", "r²SCAN+rVV10": -1.24, "HSE06-D3(BJ)": -1.11, "rev-vdW-DF2": -1.1, "RPBE": -0.57, "ωB97M-V": -1.36}, {"member": "Si", "note": "Its own record lists a doubt. It lies at whichever site of one amorphous patch its own search chose, so a difference from another member can be that of their sites.", "r²SCAN+rVV10": -0.81, "HSE06-D3(BJ)": -0.78, "rev-vdW-DF2": -0.76, "RPBE": -0.33, "ωB97M-V": -0.73}, {"member": "Ti", "note": "It lies at whichever site of one amorphous patch its own search chose, so a difference from another member can be that of their sites.", "r²SCAN+rVV10": -0.89, "HSE06-D3(BJ)": -0.71, "rev-vdW-DF2": -0.7, "RPBE": 0.01, "ωB97M-V": -0.82}, {"member": "Zr", "note": "Its own record lists a doubt. It lies at whichever site of one amorphous patch its own search chose, so a difference from another member can be that of their sites.", "r²SCAN+rVV10": -0.93, "HSE06-D3(BJ)": -0.93, "rev-vdW-DF2": -0.88, "RPBE": -0.6, "ωB97M-V": -0.84}], "agreement": {"margin": 0.03, "all methods but RPBE": {"on_each_member's_sign": {"agree": 4, "disagree": 0}, "on_each_pair's_order": {"agree": 4, "disagree": 1, "too_close_to_tell": 1}}, "all methods": {"on_each_member's_sign": {"agree": 3, "disagree": 0, "too_close_to_tell": 1}, "on_each_pair's_order": {"agree": 3, "disagree": 1, "too_close_to_tell": 2}}, "HSE06-D3(BJ) against r²SCAN+rVV10": {"on_each_member's_sign": {"agree": 4, "disagree": 0}, "on_each_pair's_order": {"agree": 5, "disagree": 1}, "mean_difference": 0.085, "mean_absolute_difference_as_percent_of_the_mean_size": 8.8, "mean_absolute_difference_in_changes_between_members_as_percent_of_their_mean_size": 48.1}, "rev-vdW-DF2 against r²SCAN+rVV10": {"on_each_member's_sign": {"agree": 4, "disagree": 0}, "on_each_pair's_order": {"agree": 5, "disagree": 1}, "mean_difference": 0.108, "mean_absolute_difference_as_percent_of_the_mean_size": 11.1, "mean_absolute_difference_in_changes_between_members_as_percent_of_their_mean_size": 38.3}, "ωB97M-V against r²SCAN+rVV10": {"on_each_member's_sign": {"agree": 4, "disagree": 0}, "on_each_pair's_order": {"agree": 5, "disagree": 0, "too_close_to_tell": 1}, "mean_difference": 0.03, "mean_absolute_difference_as_percent_of_the_mean_size": 9.3, "mean_absolute_difference_in_changes_between_members_as_percent_of_their_mean_size": 48.1}, "RPBE against r²SCAN+rVV10": {"on_each_member's_sign": {"agree": 3, "disagree": 0, "too_close_to_tell": 1}, "on_each_pair's_order": {"agree": 4, "disagree": 1, "too_close_to_tell": 1}, "mean_difference": 0.595, "mean_absolute_difference_as_percent_of_the_mean_size": 61.5, "mean_absolute_difference_in_changes_between_members_as_percent_of_their_mean_size": 142.9}}}, {"quantity": "the reaction energy, in eV", "methods_and_checks": ["Plane-wave PAW DFT on slabs in the DFT code, with no zero-point terms. A learned potential proposed the structures, r²SCAN+rVV10 converged them, and any other method is a single point on those. This sort of step missed our check against measurements. Against 4 measured apparent activation energies, of silanes with silica's OH and of water with Al–CH₃, with zero-point terms added, r²SCAN+rVV10 was off by 0.27 eV on average (31% of their mean size), and too low in 2. On the same structures the error was 0.26 eV (30%) in HSE06-D3(BJ), 0.28 eV (33%) in rev-vdW-DF2, 0.48 eV (56%) in RPBE. Of 5 differences over 0.3 eV between those cases, r²SCAN+rVV10 had the right sign in 3, and was off by 0.45 eV (55%) on average. One reference was measured in supercritical CO₂, and one is our slope through two measured rates. No barrier of a metal precursor, or on a nitride, was checked. As a rough test of energies, one molecule's ligand exchanges in r²SCAN+rVV10 released this share of a whole cycle's measured heat, which includes the film's condensation: 72% for Al₂O₃. RPBE has no dispersion term, so can put a state that dispersion binds, as it does a large adsorbed molecule, far too high. The methods' agreement is therefore also counted without it."], "members": [{"member": "Hf", "note": "Its own record lists a doubt. In ωB97M-V another of its products lies lower. It lies at whichever site of one amorphous patch its own search chose, so a difference from another member can be that of their sites.", "r²SCAN+rVV10": 0.29, "HSE06-D3(BJ)": 0.39, "rev-vdW-DF2": 0.27, "RPBE": 0.23, "ωB97M-V": 0.28}, {"member": "Si", "note": "Its own record lists a doubt. In RPBE another of its products lies lower. It lies at whichever site of one amorphous patch its own search chose, so a difference from another member can be that of their sites.", "r²SCAN+rVV10": -0.5, "HSE06-D3(BJ)": -0.42, "rev-vdW-DF2": -0.44, "RPBE": -0.25, "ωB97M-V": -0.49}, {"member": "Ti", "note": "It lies at whichever site of one amorphous patch its own search chose, so a difference from another member can be that of their sites.", "r²SCAN+rVV10": 0.0, "HSE06-D3(BJ)": 0.08, "rev-vdW-DF2": 0.04, "RPBE": 0.07, "ωB97M-V": -0.03}, {"member": "Zr", "note": "Its own record lists a doubt. It lies at whichever site of one amorphous patch its own search chose, so a difference from another member can be that of their sites.", "r²SCAN+rVV10": 0.41, "HSE06-D3(BJ)": 0.49, "rev-vdW-DF2": 0.31, "RPBE": 0.09, "ωB97M-V": 0.36}], "agreement": {"margin": 0.03, "all methods but RPBE": {"on_each_member's_sign": {"agree": 3, "disagree": 0, "too_close_to_tell": 1}, "on_each_pair's_order": {"agree": 6, "disagree": 0}}, "all methods": {"on_each_member's_sign": {"agree": 3, "disagree": 0, "too_close_to_tell": 1}, "on_each_pair's_order": {"agree": 4, "disagree": 1, "too_close_to_tell": 1}}, "HSE06-D3(BJ) against r²SCAN+rVV10": {"on_each_member's_sign": {"agree": 3, "disagree": 0, "too_close_to_tell": 1}, "on_each_pair's_order": {"agree": 6, "disagree": 0}, "mean_difference": 0.085, "mean_absolute_difference_as_percent_of_the_mean_size": 28.3, "mean_absolute_difference_in_changes_between_members_as_percent_of_their_mean_size": 2.0}, "rev-vdW-DF2 against r²SCAN+rVV10": {"on_each_member's_sign": {"agree": 3, "disagree": 0, "too_close_to_tell": 1}, "on_each_pair's_order": {"agree": 6, "disagree": 0}, "mean_difference": -0.005, "mean_absolute_difference_as_percent_of_the_mean_size": 18.3, "mean_absolute_difference_in_changes_between_members_as_percent_of_their_mean_size": 17.9}, "ωB97M-V against r²SCAN+rVV10": {"on_each_member's_sign": {"agree": 3, "disagree": 0, "too_close_to_tell": 1}, "on_each_pair's_order": {"agree": 6, "disagree": 0}, "mean_difference": -0.02, "mean_absolute_difference_as_percent_of_the_mean_size": 8.3, "mean_absolute_difference_in_changes_between_members_as_percent_of_their_mean_size": 6.6}, "RPBE against r²SCAN+rVV10": {"on_each_member's_sign": {"agree": 3, "disagree": 0, "too_close_to_tell": 1}, "on_each_pair's_order": {"agree": 4, "disagree": 1, "too_close_to_tell": 1}, "mean_difference": -0.015, "mean_absolute_difference_as_percent_of_the_mean_size": 58.3, "mean_absolute_difference_in_changes_between_members_as_percent_of_their_mean_size": 60.9}}}]}